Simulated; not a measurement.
{"formula": "Ba2AlNbO6", "space_group": "Fm-3m", "property": "point defect", "of": {"defect": "Mn on Nb's site"}, "method": {"name": "r²SCAN supercell at one k-point, searched from several starting structures in PBEsol, relaxed in VASP, given its energies by single points in our DFT code, corrected for its size, and set against HSE06's band edges", "program": "VASP 6.6.1 for the supercells' structures, with our DFT code for their energies, our DFT code for the band edges and the permittivity, and pydefect 0.10.1 for the correction", "known_error": "Twenty-nine levels of Ti to Cu, nearly all in tetrahedral semiconductors, were 0.2 eV from measured ones on average, but both in gaps of over 3.5 eV were 0.8 too high; formation energies were 0.5 eV off for Schottky and Frenkel pairs, nearly all in halides, and a like calculation of neutral oxygen vacancies was 0.8 eV off. All those tests but the oxygen vacancies' had VASP's energies for the supercells, and not our DFT code's. The cells weren't relaxed again in our DFT code, which would usually change the energies only slightly. A capture's relaxation and emission peak are more sensitive to that."}, "notes": ["The remaining notes are on the crystal's structure and ground state.", "In a wide-gap oxide of Ti, V, Nb, Ta, Mo or W, the gap in r²SCAN is typically 0 to 15% below the measured edge of absorption, by our tests."], "caution": "Some of these results are doubtful; see the notes after them.", "values": {"host_band_gap_eV": 4.49, "stable_charges": [2, 1, 0, -1, -2, -3], "transition_levels": [{"charges": "+2/+1", "above_valence_band_eV": 0.56, "below_conduction_band_eV": 3.92}, {"charges": "+1/0", "above_valence_band_eV": 0.77, "below_conduction_band_eV": 3.72}, {"charges": "0/-1", "above_valence_band_eV": 1.04, "below_conduction_band_eV": 3.44}, {"charges": "-1/-2", "above_valence_band_eV": 3.0, "below_conduction_band_eV": 1.49}, {"charges": "-2/-3", "above_valence_band_eV": 3.44, "below_conduction_band_eV": 1.05}], "formation_energy_with_fermi_level_at_valence_band_top_eV": {"+2": 0.84, "+1": 1.4, "0": 2.17, "-1": 3.21, "-2": 6.21, "-3": 9.64}, "formation_energy_with_fermi_level_in_mid_gap_eV": 0.97, "growth_for_these_energies": {"favours_the_defect": "most", "chemical_potentials_from_elements_at_0_K_eV": {"Mn": -5.13, "Nb": -9.2}, "in_equilibrium_with": ["the phases into which the crystal would decompose, in its place", "O₂ gas at 1000 K and 1 bar", "solid BaAl₂O₄ from the Materials Project", "solid Ba₅Nb₄O₁₅ from the Materials Project", "solid Ba₄AlNbO₈ (structure by analogy)", "solid Ba₄Mn₃O₁₀ from the Materials Project"]}, "unpaired_electrons": {"+2": 2, "+1": null, "0": null, "-1": 3, "-2": 4, "-3": 5}, "capture_of_a_carrier": {"charge_before": -2, "captures": "hole", "zero_phonon_line_eV": 2.99, "relaxation_energy_eV": 1.08, "mean_phonon_energy_meV": 63, "huang_rhys_factor": 17.1, "classical_barrier_to_nonradiative_capture_eV": 0.85, "emission_peak_if_radiative_eV": 1.92, "emission_width_at_300_K_eV": 0.67}}, "structure": {"cell": {"a": 7.976}, "sites": [["Ba", "8c", 0.25, 0.25, 0.25], ["Al", "4a", 0, 0, 0], ["Nb", "4b", 0.5, 0.5, 0.5], ["O", "24e", 0.2476, 0, 0]], "relaxed_in": "r²SCAN", "starting_structure": "a calculated one from the Alexandria database"}, "ground_state": {"method": "r²SCAN", "program": "our DFT code", "energy_above_hull_meV_per_atom": 10, "magnetic_order": "none"}, "notes_on_the_results": {"notes": ["Those differ slightly, which adds to the error of any difference between the runs, and can by itself fail a check.", "Charges from +2 to −4 were calculated, in a supercell of 60 atoms whose images lie 9.8 Å apart. There, at one mean-value k-point, away from Γ, VASP relaxed 36 defect structures with PBEsol, and then, with r²SCAN, the best at each charge that the defect held. A relaxation stops, often at its first step in the second functional, once it is predicted to gain under 4 meV more in the first or 8 meV in the second, and that gain is counted. One that runs out of steps may have up to 50 meV left. The size correction (after Kumagai and Oba) uses a static permittivity of 28.", "Aligned by the mean electrostatic potential, HSE06's valence-band top lies 0.78 eV below r²SCAN's, and its conduction-band bottom 0.31 eV above r²SCAN's, whose gap is 3.40 eV with the supercell's settings. Unless it is said below, a deep level stays put while those edges move, so its depth changes by that edge's shift.", "The formation energies and levels are from single points in our DFT code with r²SCAN, at the same k-point, on the structures that VASP relaxed: the perfect cell's and the defect's at charges of +2, +1, 0, −1, −2, −3 and −4. The elements' energies are our DFT code's too, as the chemical potentials are. The structures, the spins, the orbitals that decide which states count and the relaxation that follows a capture are VASP's. So are r²SCAN's own gap and band edges above, and the energy by which the perfect crystal traps a carrier, which therefore compares only roughly with the energies here.", "At a charge of +2, with two unpaired electrons and 44% of the atoms' spin on one Mn, it has 6 O at 1.80 to 1.92 Å, where Nb had 6 O at 2.01 Å. At a charge of +1, with three unpaired electrons and 59% of the atoms' spin on one Mn, it has 6 O at 1.88 to 1.96 Å, where Nb had 6 O at 2.01 Å. At a charge of 0, with four unpaired electrons and 71% of the atoms' spin on one Mn, it has 6 O at 1.96 Å, where Nb had 6 O at 2.01 Å. At a charge of −1, with three unpaired electrons and 95% of the atoms' spin on one Mn, it has 6 O at 1.98 Å, where Nb had 6 O at 2.01 Å. At a charge of −2, with four unpaired electrons and 94% of the atoms' spin on one Mn, it has 6 O at 1.99 to 2.18 Å, where Nb had 6 O at 2.01 Å.", "These energies put the crystal 10 meV per atom above its competing phases of other formulas, which is within the functional's error, so it is taken as level with them, which narrows the chemical potentials' range or fixes them.", "At a charge of −2 the defect can capture a hole from the valence-band top, which frees 2.99 eV. The atoms then move, by 1.7 amu^½ Å in mass-weighted distance, and give 1.08 eV to phonons, so the emission peaks at 1.92 eV. Of that relaxation, 0.37 eV is the correction for the cell's size, mostly for the ions' polarisation beyond it. The motion and its forces are only those within the cell. By the forces that set off that motion, the phonons' mean energy is 63 meV, and so the Huang–Rhys factor is 17. That makes the band 0.61 eV wide at half its height in the cold, and 0.67 eV at 300 K. The two states' parabolas cross 0.85 eV up, which is the classical barrier to capture without light. Any error in HSE06's gap passes into these energies. Stiff modes rule the phonons' mean energy, so the Huang–Rhys factor is a lower bound. This isn't the light of a transition within Mn's own d or f shells, which wasn't calculated. The hole is taken from its band's edge, though by this method it first traps itself in this crystal, by 0.30 eV, which would lower the zero-phonon line by as much. In our tests in GaN, this method's emission peaks were 0.15 to 0.9 eV too low.", "Where Mn has a partly filled d or f shell, its levels are less sure, since r²SCAN misplaces such a shell. The spin isn't settled, since with one unpaired electron the charge of +1 lies only about 0.09 eV higher than with three; and with two unpaired electrons the charge of 0 lies only about 0.13 eV higher than with four.", "With the Fermi level at the valence-band top, the formation energy is 16.94 eV at a charge of −4. By these runs that charge is never stable, and in a larger cell the defect may not keep it.", "O₂ is taken as no richer than at 1000 K and 1 bar, and all else is at 0 K. With the Fermi level less than 1.38 eV below the conduction-band bottom its energy is below zero, so it would form until it had pushed the Fermi level back.", "The level (+2/+1) lies inside r²SCAN's own valence band, and would leave the gap if it moved with that edge to HSE06's. The level (+1/0) lies inside r²SCAN's own valence band, and would leave the gap if it moved with that edge to HSE06's. The charge +1 is stable by only 0.10 eV, which is within this method's error, so it may not be stable at all. Its structure at a charge of −3 isn't described here, and may differ by bonds that are broken or made. Only the nearest neighbours are listed, so longer bonds may be left out. In such a compound of Nb, HSE06's gap may be too wide as well as too narrow, and the levels' depths err with it. The edges' error also passes into the formation energies of charged states, and of those with a shallow or localised carrier."]}, "run_times": {"this_property": ["Our DFT code, r²SCAN single point (10 atoms, 4×4×4 k-mesh): 4 s on 4 vCPUs (AMD EPYC).", "Our DFT code, HSE06 single point (10 atoms, 4×4×4 k-mesh): 10 s on 16 vCPUs (AMD EPYC).", "Our DFT code, r²SCAN single point with band energies (10 atoms, 5×5×5 k-mesh, bands at 4 k-points): 6 s on 4 vCPUs (AMD EPYC).", "Our DFT code, r²SCAN DFPT Γ-point phonons, permittivity and Born charges with their ground state (10 atoms, 4×4×4 k-mesh, further k-points of its own for the field's response): 22 s on 4 vCPUs (AMD EPYC).", "pydefect, finite-size charge corrections, 41 runs: 1 to 3 s each on 4 vCPUs, summing to 85 s.", "Our DFT code, r²SCAN single point, 8 runs (60 atoms, 1 k-point): from 43 s to 4.8 min (spin-polarised, charged cell) on 4 vCPUs (Intel Xeon), summing to 21 min.", "Its runs, timed or not, include those on the perfect crystal, and any on an element, but not those behind its hull of competing phases."]}}